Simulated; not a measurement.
{"formula": "Ta11Al4", "space_group": "P2/m", "property": "electric field gradients and quadrupole couplings", "method": {"name": "r²SCAN", "program": "dft", "known_error": "In our tests on 74 crystals, 83 quadrupole couplings of various elements lay typically 10% from the measured ones, and within 25% four times in five, though small ones can be far off."}, "notes": ["The gradients are for atoms at rest. Vzz is the tensor's principal value of largest size. A coupling is the size of eQVzz/h, for the isotope's tabulated quadrupole moment Q (Stone, IAEA, INDC(NDS)-0833, 2021). A site's number counts its element's sites in the structure's order.", "Spin–orbit coupling is left out, which can move the gradients at and beside Ta. In our tests it moved some heavy elements' by next to nothing, and Bi's in Bi₂Se₃ by over half."], "caution": "Some of these results are doubtful; see the notes after them.", "structure": {"cell": {"a": 9.972, "b": 5.182, "c": 10.051, "beta": 90.41}, "sites": [["Ta", "2m", 0.1282, 0, 0.4638], ["Ta", "2m", 0.2587, 0, 0.9343], ["Ta", "2m", 0.3967, 0, 0.397], ["Ta", "2m", 0.4637, 0, 0.1299], ["Ta", "2n", 0.036, 0.5, 0.6265], ["Ta", "2n", 0.1031, 0.5, 0.8974], ["Ta", "2n", 0.3712, 0.5, 0.963], ["Ta", "4o", 0.181, 0.2503, 0.1845], ["Ta", "4o", 0.3184, 0.2463, 0.6793], ["Al", "1a", 0, 0, 0], ["Al", "1h", 0.5, 0.5, 0.5], ["Al", "2m", 0.0667, 0, 0.736], ["Al", "2n", 0.2374, 0.5, 0.4349], ["Al", "2n", 0.4326, 0.5, 0.2399]], "relaxed_in": "r²SCAN", "starting_structure": "a calculated one from the Materials Project"}, "values": {"sites": {"Ta1": {"Vzz_1e21_V_per_m2": -7.58, "asymmetry": 0.9, "isotope": "181Ta", "quadrupole_coupling_size_MHz": 581, "highest_NQR_line_MHz": 114}, "Ta2": {"Vzz_1e21_V_per_m2": -13.3, "asymmetry": 0.83, "isotope": "181Ta", "quadrupole_coupling_size_MHz": 1016, "highest_NQR_line_MHz": 202}, "Ta3": {"Vzz_1e21_V_per_m2": 24.1, "asymmetry": 0.1, "isotope": "181Ta", "quadrupole_coupling_size_MHz": 1845, "highest_NQR_line_MHz": 395}, "Ta4": {"Vzz_1e21_V_per_m2": -16.6, "asymmetry": 0.14, "isotope": "181Ta", "quadrupole_coupling_size_MHz": 1271, "highest_NQR_line_MHz": 272}, "Ta5": {"Vzz_1e21_V_per_m2": 9.47, "asymmetry": 0.85, "isotope": "181Ta", "quadrupole_coupling_size_MHz": 726, "highest_NQR_line_MHz": 143}, "Ta6": {"Vzz_1e21_V_per_m2": -7.0, "asymmetry": 0.53, "isotope": "181Ta", "quadrupole_coupling_size_MHz": 536, "highest_NQR_line_MHz": 112}, "Ta7": {"Vzz_1e21_V_per_m2": -12.3, "asymmetry": 0.96, "isotope": "181Ta", "quadrupole_coupling_size_MHz": 946, "highest_NQR_line_MHz": 183}, "Ta8": {"Vzz_1e21_V_per_m2": -21.1, "asymmetry": 0.76, "isotope": "181Ta", "quadrupole_coupling_size_MHz": 1615, "highest_NQR_line_MHz": 325}, "Ta9": {"Vzz_1e21_V_per_m2": 18.3, "asymmetry": 0.85, "isotope": "181Ta", "quadrupole_coupling_size_MHz": 1401, "highest_NQR_line_MHz": 277}, "Al1": {"Vzz_1e21_V_per_m2": -2.25, "asymmetry": 0.66, "Vzz_axis": "at 19° to its shortest bond (to Ta)", "isotope": "27Al", "quadrupole_coupling_size_MHz": 7.98, "highest_NQR_line_MHz": 2.23}, "Al2": {"Vzz_1e21_V_per_m2": 1.81, "asymmetry": 0.02, "Vzz_axis": "at 28° to its shortest bond (to Al)", "isotope": "27Al", "quadrupole_coupling_size_MHz": 6.41, "highest_NQR_line_MHz": 1.92}, "Al3": {"Vzz_1e21_V_per_m2": -1.0, "asymmetry": 0.18, "Vzz_axis": "at 75° to its shortest bond (to Al)", "isotope": "27Al", "quadrupole_coupling_size_MHz": 3.53, "highest_NQR_line_MHz": 1.05}, "Al4": {"Vzz_1e21_V_per_m2": 0.78, "asymmetry": 0.06, "Vzz_axis": "at 28° to its shortest bond (to Al)", "isotope": "27Al", "quadrupole_coupling_size_MHz": 2.78, "highest_NQR_line_MHz": 0.833}, "Al5": {"Vzz_1e21_V_per_m2": 0.95, "asymmetry": 0.09, "Vzz_axis": "at 32° to its shortest bond (to Al)", "isotope": "27Al", "quadrupole_coupling_size_MHz": 3.37, "highest_NQR_line_MHz": 1.01}}}, "ground_state": {"method": "r²SCAN", "program": "dft", "energy_above_hull_meV_per_atom": 26, "magnetic_order": "none"}, "notes_on_the_results": {"notes": ["By Löwdin's projections, Al1's p orbital along the axis of Vzz holds 0.92 electrons, and the two across it 0.83 each on average; Al2's p orbital along the axis of Vzz holds 0.71 electrons, and the two across it 0.90 each on average; Al3's p orbital along the axis of Vzz holds 0.89 electrons, and the two across it 0.85 each on average. These counts move charge from anions to cations, so they compare only between sites with like neighbours, and to about 0.03 electron. In our tests an imbalance of under 0.2 electron followed the gradient poorly.", "At Ta1, Ta2, Ta3, Ta4, Ta5, Ta6, Ta7, Ta8 and Ta9, a coarser mesh of k-points may change the gradient by up to a quarter, or by 0.04 × 10²¹ V/m² where it is small.", "Where the asymmetry is near 1, Vzz's sign and axis say little."]}, "run_times": {"this_property": ["r²SCAN single point with electric field gradients, 2 runs (30 atoms): 21 s (96 k-points) and 33 s (192 k-points) on 16 vCPUs (Intel Xeon).", "r²SCAN single point (30 atoms, 192 k-points): 30 s on 16 vCPUs (AMD EPYC).", "Together these used 22 vCPU-minutes."]}}